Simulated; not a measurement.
{"formula": "Ta5VMo4", "space_group": "P4/mmm", "property": "magnetic moments under pressure", "method": {"name": "r²SCAN, from cells of slightly less and more volume with the shape and atoms relaxed, at 0 K", "program": "dft", "known_error": "In our tests of r²SCAN on three strongly magnetic metals, the net moment's fall with pressure was within 12% of the measured one in two of them, but three times too small in YFe₂, and in 29 crystals whose d ln m/d ln V was 1 or more, another meta-GGA found no magnetic order in half, and typically differed by a factor of two in the rest."}, "notes": ["The values leave out spin–orbit coupling.", "The remaining notes are on the crystal's structure and ground state.", "r²SCAN can give a metal moments that are too large, or that the real one lacks, and can choose the wrong order."], "structure": {"cell": {"a": 3.219, "c": 16.007}, "sites": [["Ta", "1a", 0, 0, 0], ["Ta", "2g", 0, 0, 0.2006], ["Ta", "2g", 0, 0, 0.3994], ["V", "1d", 0.5, 0.5, 0.5], ["Mo", "2h", 0.5, 0.5, 0.1004], ["Mo", "2h", 0.5, 0.5, 0.3024]], "relaxed_in": "r²SCAN", "starting_structure": "a calculated one from the Alexandria database"}, "values": {"log_moment_slope_with_log_volume": 4.87, "hydrostatic_bulk_modulus_GPa": 209}, "ground_state": {"method": "r²SCAN", "program": "dft", "energy_above_hull_meV_per_atom": 29, "magnetic_order": "antiferromagnetic"}, "notes_on_the_results": {"notes": ["With 2% less and more volume (steps of 0.02 in ln V), and the shape and atoms relaxed, in the same magnetic order, the pressure changes by +4.32 and −4.03 GPa, which is a bulk modulus of 209 GPa. Each 1% of volume changes a by 0.34% and c by 0.33%.", "The integral of the spin density's size, which is 0.24 μB per atom, changes by −10.45% when squeezed and by +9.02% when stretched, so d ln m/d ln V is 4.87."]}, "run_times": {"this_property": ["r²SCAN relaxation in a fixed cell, 5 runs (20 atoms, 256 k-points, spin-polarised): from 28 s (1 step) to 87 s (4 steps) on 16 vCPUs, summing to 5.1 min."]}}